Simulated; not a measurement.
{"formula": "InSb", "space_group": "F-43m", "property": "band gap under pressure", "method": {"name": "r²SCAN+rVV10, from cells of slightly less and more volume with the shape and atoms relaxed, at 0 K", "program": "dft", "known_error": "In our tests of r²SCAN on nine mostly stiff crystals without moments, the gap's dE/d ln V was on average 1.0 eV from the measured one and its dE/dP 7 meV per GPa, though a soft crystal's error per GPa can be many times that."}, "notes": ["The remaining notes are on the crystal's structure and ground state.", "With spin–orbit coupling a gap in r²SCAN+rVV10 is usually too narrow, so it needn't be nearer the real one than the gap without."], "caution": "Some of these results are doubtful; see the notes after them.", "values": {"gap_slope_with_pressure_meV_per_GPa": null, "gap_slope_with_log_volume_eV": null, "least_direct_gap_slope_with_log_volume_eV": null, "hydrostatic_bulk_modulus_GPa": 45.0}, "measured": ["The measured bulk modulus is 48.1 GPa (quoted by Buckeridge et al., arXiv:1907.13063, 2019).", "Crystals usually soften as they warm, so a modulus that is measured at room temperature tends to lie below the true one at 0 K.", "Measured: bulk modulus 46.5 GPa (zincblende, ultrasonic).", "Measured: bulk modulus 48.1 GPa (single crystal, 0 K, ultrasonic pulses).", "Measured: bulk modulus 47.4 GPa (zincblende)."], "structure": {"cell": {"a": 6.522}, "sites": [["In", "4a", 0, 0, 0], ["Sb", "4c", 0.25, 0.25, 0.25]], "relaxed_in": "r²SCAN+rVV10", "starting_structure": "a measured one from the Crystallography Open Database"}, "ground_state": {"method": "r²SCAN+rVV10", "program": "dft", "energy_above_hull_meV_per_atom": 0, "band_gap_eV": 0.11, "band_gap_with_spin_orbit_eV": 0.0, "magnetic_order": "none"}, "notes_on_the_results": {"notes": ["With 1% less and more volume (steps of 0.01 in ln V), and the shape and atoms relaxed, the pressure changes by +0.47 and −0.43 GPa, which is a bulk modulus of 45.0 GPa.", "The r²SCAN+rVV10 gap falls under 0.05 eV, which counts as none, when stretched, so no slope is given. From the squeezed cell to the stretched one, the conduction bands begin 0.167, 0.107 and 0.047 eV above the top of the valence bands.", "Spin–orbit coupling closes the gap in r²SCAN+rVV10, so these values, which leave it out, may be far off.", "The remaining notes are on the crystal's structure and ground state.", "In r²SCAN+rVV10, a gap as narrow as this crystal's is often half the real one, or less."]}, "run_times": {"this_property": ["r²SCAN+rVV10 relaxation in a fixed cell, 3 runs (2 atoms, 8×8×8 k-mesh, 1 step): 4 to 8 s each on 4 vCPUs, summing to 19 s.", "r²SCAN+rVV10 single point with band energies, 2 runs (2 atoms): 4 s (7×7×7 k-mesh, bands at 72 k-points) and 10 s (8×8×8 k-mesh, bands at 108 k-points) on 4 vCPUs (AMD EPYC).", "Together these used 2.2 vCPU-minutes."]}}